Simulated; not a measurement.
{"formula": "LiNi2TeO6", "space_group": "R3", "property": "Bader charges", "method": {"name": "r²SCAN+U (U = 2.4 eV on Ni), with Bader's analysis of the density", "program": "our DFT code", "known_error": "In our tests on over 100 crystals, our DFT code's and VASP's mean charges of an element differed by 0.01 e in the median, and by about 0.3 e at most, in perchlorates, where our DFT code's match a calculation with all the electrons."}, "notes": ["Sites are numbered by element in the order of the structure's list, and are given only where an element's atoms differ by 0.05 e or more.", "A range is over the atoms of one site, which the magnetic order or its distortion makes unlike.", "A Bader charge is not an oxidation state: in a salt it's usually smaller, and in an alloy it also counts how the atoms share the space.", "Our own script averages the atoms' charges, and gives any maximum of the density on a bond between two like atoms of a non-metal or metalloid to those atoms.", "The values leave out spin–orbit coupling.", "The remaining notes are on the crystal's structure and ground state.", "In our tests on oxides of divalent Mn or Ni, the gap in r²SCAN with a U was mostly too narrow, by up to 1.8 eV.", "r²SCAN+U can choose the wrong magnetic order, or give one to a crystal that really has none."], "values": {"mean_charges_e": {"Li": 0.91, "Ni": 1.42, "Te": 3.38, "O": -1.19}, "charges_of_unlike_sites_e": {"Ni1": 1.46, "Ni2": 1.38, "O1": {"from": -1.23, "to": -1.16}, "O2": {"from": -1.24, "to": -1.16}}, "mean_basin_volumes_Å3": {"Li": 3.1, "Ni": 8.3, "Te": 8.6, "O": 12.3}}, "structure": {"cell": {"a": 5.03, "c": 14.016}, "sites": [["Li", "3a", 0, 0, 0], ["Ni", "3a", 0, 0, 0.2078], ["Ni", "3a", 0, 0, 0.7207], ["Te", "3a", 0, 0, 0.5234], ["O", "9b", 0.0108, 0.3606, 0.7885], ["O", "9b", 0.0453, 0.6888, 0.278]], "relaxed_in": "r²SCAN+U (U = 2.4 eV on Ni)", "starting_structure": "a calculated one from the Alexandria database"}, "ground_state": {"method": "r²SCAN+U", "program": "our DFT code", "energy_above_hull_meV_per_atom": 29, "magnetic_order": "antiferromagnetic"}, "notes_on_the_results": {"notes": ["The remaining notes are on the crystal's structure and ground state.", "In its magnetic order, a distortion strains the crystal by up to 2.8% and shifts atoms by up to 0.07 Å, which is averaged out in the structure that is given. Before that averaging, Ni1 has 6 O at 1.89 to 2.11 Å; Ni2 has 6 O at 2.01 to 2.18 Å."]}, "run_times": {"this_property": ["Our DFT code, r²SCAN+U single point with Bader charges (20 atoms, 192 k-points, spin-polarised): 61 s on 16 vCPUs (Intel Xeon)."]}}